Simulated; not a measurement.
{"formula": "Y2(CN2)NBr", "space_group": "Cmmm", "property": "refractive index and optical absorption", "method": {"name": "r²SCAN by independent particles, moved to HSE06's gap, without excitons, local fields, phonons or spin–orbit coupling", "program": "dft", "known_error": "In our tests on 54 crystals with direct gaps over 1.2 eV, it missed the refractive index measured below the gap by 3% on average, while Abbe numbers were about a quarter too high, and absorption near the edge was often only half the measured."}, "notes": ["Local fields, which are strong in a molecule or a molecular ion, would lower the index most along its bonds, and can halve the birefringence.", "The onsets share the error of HSE06's gap. In our tests on 150 semiconductors to which it gave 1 to 4 eV, HSE06 missed the measured gap by 0.3 eV on average, and was up to about 1 eV too narrow in ionic ones.", "Coordinates of k are in the reciprocal axes of the conventional cell.", "The remaining notes are on the crystal's structure and ground state.", "The gap in r²SCAN is typically 20 to 30% too narrow, by our tests."], "structure": {"cell": {"a": 9.224, "b": 13.118, "c": 3.73}, "sites": [["Y", "4g", 0.2206, 0, 0], ["Y", "4j", 0, 0.3681, 0.5], ["C", "4e", 0.25, 0.25, 0], ["N", "4h", 0.3458, 0, 0.5], ["N", "8p", 0.1689, 0.324, 0], ["Br", "4j", 0, 0.1267, 0.5]], "relaxed_in": "r²SCAN", "starting_structure": "a calculated one, made by putting other elements into a structure from the Materials Project or the Crystallography Open Database and relaxing it with the learned potential PET-OMat"}, "values": {"refractive_index_at_long_wavelengths": 2.18, "electronic_permittivity": 4.76, "refractive_index_at_589_nm": 2.25, "refractive_index_at_589_nm_by_polarisation": {"along a": 2.23, "along b": 2.34, "along c": 2.19}, "birefringence_at_long_wavelengths": 0.141, "birefringence_at_589_nm": 0.155, "abbe_number": 22, "onset_of_direct_absorption_at_1_per_μm_eV": 3.65, "onset_above_band_gap_eV": 0.76, "onset_of_direct_absorption_at_10_per_μm_eV": 4.89, "direct_absorption_at_589_nm_per_μm": 0, "efficiency_of_an_ideal_solar_cell_0.5_μm_thick_by_direct_absorption_percent": 0.5}, "ground_state": {"method": "r²SCAN", "program": "dft", "energy_above_hull_meV_per_atom": 0, "magnetic_order": "none"}, "notes_on_the_results": {"notes": ["Every transition is moved up by 0.72 eV, which makes the least direct gap 3.63 eV, as in HSE06. The band gap in HSE06 is 2.89 eV, and without phonons nothing is absorbed between the two.", "The transition across r²SCAN's least direct gap, at the zone-boundary point k = (0, 1, 0), is allowed: its Kane energy 2|p|²/m is 1.48 eV, as a mean over polarisations (0.00 along a, 4.4 along b and 0.00 along c).", "Some polarisation reaches 1 per μm at 3.63 eV, and at 4.09 eV all of them do, a spread of 0.46 eV. By axis, it is first reached at 4.09 eV along a, 3.63 eV along b and 3.87 eV along c.", "Up to 11 eV, the mean ε₂, smoothed by 0.1 eV, has 5 peaks, of which the lowest in energy and the most prominent are 0.75 at 4.2 eV, 6.5 at 6.6 eV, 6.5 at 7.2 eV and 6.5 at 8.6 eV.", "Sunlight (AM1.5G) offers 2.5 mA/cm² above the band gap of 2.89 eV, of which a film 500 nm thick on a mirror, with no reflection at its front, absorbs 0.2 by direct transitions. With only the radiative loss of a perfect absorber with that gap, a film's efficiency would be 0.5%. With so indirect a gap a real film also absorbs with a phonon's help, as silicon does, and could be far more efficient."]}, "run_times": {"this_property": ["HSE06 single point with band energies (14 atoms, 54 k-points, bands at 6 k-points): 17 s on 16 vCPUs (AMD EPYC).", "r²SCAN single point with independent-particle optics (14 atoms, 72 k-points, 36-point k-mesh for the optics, 115 bands, k·p interpolation between the k-points): 65 s on 4 vCPUs (AMD EPYC).", "r²SCAN single point with independent-particle optics (14 atoms, 72 k-points, 1 k-point for the optics, 44 empty bands): 10 s on 4 vCPUs (AMD EPYC).", "Together these used 9.5 vCPU-minutes."]}}